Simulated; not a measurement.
{"formula": "TlAgV2O6", "space_group": "C2/c", "property": "infrared spectrum", "method": {"name": "r²SCAN, from the harmonic vibrations at Γ and the Born charges", "program": "dft", "known_error": "In our tests of r²SCAN on 200 measured infrared and Raman lines of 41 crystals, half of the frequencies were within 1.6% and nine in ten within 7%, soft ones worst, but no intensity was compared with a measurement."}, "notes": ["By symmetry, the optical modes are 14Ag + 16Bg, seen in Raman spectra alone; and 13Au + 14Bu, seen in infrared spectra alone.", "Only a few kinds of bond are examined in naming a mode's motion, so it may also stretch others.", "The lines are at their harmonic, transverse frequencies. Stability away from Γ wasn't calculated. Intensities are areas, averaged over directions and for a mole of the formula as it's written. A relative one has the largest as 100, and is null where symmetry forbids the line. Brackets give the direction of the field that is absorbed. Only the main shares of the kinetic energy are given.", "The values leave out spin–orbit coupling.", "The remaining notes are on the crystal's structure and ground state.", "r²SCAN puts Cu's and Ag's filled d levels too high, so such a compound's gap is typically 0.8 to 1.5 eV too narrow, and can close."], "values": {"infrared_active_lines": 27, "strongest_line_cm-1": 670, "its_intensity_km_per_mol": 3530, "total_intensity_km_per_mol": 8255, "highest_polar_longitudinal_frequency_cm-1": 961, "lines": [{"frequency_cm-1": 24, "symmetry": "Bg", "relative_intensity": null, "raman_active": true, "kinetic_energy": "Tl 72%"}, {"frequency_cm-1": 29, "symmetry": "Bu (⊥ b)", "relative_intensity": 0, "raman_active": false, "kinetic_energy": "Tl 45%, Ag 36%, O 15%"}, {"frequency_cm-1": 41, "symmetry": "Ag", "relative_intensity": null, "raman_active": true, "kinetic_energy": "Tl 86%"}, {"frequency_cm-1": 43, "symmetry": "Bg", "relative_intensity": null, "raman_active": true, "kinetic_energy": "Tl 92%"}, {"frequency_cm-1": 55, "symmetry": "Bg", "relative_intensity": null, "raman_active": true, "kinetic_energy": "Ag 53%, O 28%"}, {"frequency_cm-1": 57, "symmetry": "Au (∥ b)", "relative_intensity": 0, "raman_active": false, "kinetic_energy": "Ag 55%, O 20%, Tl 18%"}, {"frequency_cm-1": 58, "symmetry": "Bu (⊥ b)", "relative_intensity": 0, "raman_active": false, "kinetic_energy": "Tl 59%"}, {"frequency_cm-1": 60, "symmetry": "Ag", "relative_intensity": null, "raman_active": true, "kinetic_energy": "Ag 75%"}, {"frequency_cm-1": 62, "symmetry": "Bg", "relative_intensity": null, "raman_active": true, "kinetic_energy": "Ag 42%, Tl 23%, O 17%"}, {"frequency_cm-1": 72, "symmetry": "Bu (⊥ b)", "relative_intensity": 1, "raman_active": false, "kinetic_energy": "Ag 49%, V 24%, O 20%"}, {"frequency_cm-1": 73, "symmetry": "Ag", "relative_intensity": null, "raman_active": true, "kinetic_energy": "V 54%, O 42%"}, {"frequency_cm-1": 74, "symmetry": "Au (∥ b)", "relative_intensity": 1, "raman_active": false, "kinetic_energy": "Tl 41%, O 35%, V 25%"}, {"frequency_cm-1": 87, "symmetry": "Bg", "relative_intensity": null, "raman_active": true, "kinetic_energy": "Ag 68%, O 19%"}, {"frequency_cm-1": 104, "symmetry": "Bu (⊥ b)", "relative_intensity": 2, "raman_active": false, "kinetic_energy": "O 80%"}, {"frequency_cm-1": 111, "symmetry": "Ag", "relative_intensity": null, "raman_active": true, "kinetic_energy": "O 50%, V 32%"}, {"frequency_cm-1": 124, "symmetry": "Ag", "relative_intensity": null, "raman_active": true, "kinetic_energy": "O 90%"}, {"frequency_cm-1": 124, "symmetry": "Bu (⊥ b)", "relative_intensity": 2, "raman_active": false, "kinetic_energy": "O 43%, Ag 38%, V 17%"}, {"frequency_cm-1": 137, "symmetry": "Au (∥ b)", "relative_intensity": 1, "raman_active": false, "kinetic_energy": "O 58%, V 22%, Ag 20%"}, {"frequency_cm-1": 145, "symmetry": "Bg", "relative_intensity": null, "raman_active": true, "kinetic_energy": "O 53%, V 30%, Ag 16%"}, {"frequency_cm-1": 153, "symmetry": "Bu (⊥ b)", "relative_intensity": 0, "raman_active": false, "kinetic_energy": "O 83%"}, {"frequency_cm-1": 164, "symmetry": "Au (∥ b)", "relative_intensity": 0, "raman_active": false, "kinetic_energy": "O 81%, V 16%"}, {"frequency_cm-1": 172, "symmetry": "Ag", "relative_intensity": null, "raman_active": true, "kinetic_energy": "O 79%"}, {"frequency_cm-1": 177, "symmetry": "Bg", "relative_intensity": null, "raman_active": true, "kinetic_energy": "O 77%"}, {"frequency_cm-1": 202, "symmetry": "Au (∥ b)", "relative_intensity": 0, "raman_active": false, "kinetic_energy": "O 98%"}, {"frequency_cm-1": 217, "symmetry": "Bu (⊥ b)", "relative_intensity": 0, "raman_active": false, "kinetic_energy": "O 55%, V 45%"}, {"frequency_cm-1": 217, "symmetry": "Bg", "relative_intensity": null, "raman_active": true, "kinetic_energy": "O 92%"}, {"frequency_cm-1": 227, "symmetry": "Bg", "relative_intensity": null, "raman_active": true, "kinetic_energy": "O 72%, V 26%"}, {"frequency_cm-1": 227, "symmetry": "Ag", "relative_intensity": null, "raman_active": true, "kinetic_energy": "O 81%, V 18%"}, {"frequency_cm-1": 237, "symmetry": "Au (∥ b)", "relative_intensity": 0, "raman_active": false, "kinetic_energy": "O 60%, V 39%"}, {"frequency_cm-1": 242, "symmetry": "Ag", "relative_intensity": null, "raman_active": true, "kinetic_energy": "O 73%, V 27%"}, {"frequency_cm-1": 254, "symmetry": "Bu (⊥ b)", "relative_intensity": 0, "raman_active": false, "kinetic_energy": "O 94%"}, {"frequency_cm-1": 305, "symmetry": "Bg", "relative_intensity": null, "raman_active": true, "kinetic_energy": "O 92%"}, {"frequency_cm-1": 313, "symmetry": "Bu (⊥ b)", "relative_intensity": 5, "raman_active": false, "kinetic_energy": "O 77%, V 23%"}, {"frequency_cm-1": 326, "symmetry": "Au (∥ b)", "relative_intensity": 0, "raman_active": false, "kinetic_energy": "O 90%"}, {"frequency_cm-1": 329, "symmetry": "Bg", "relative_intensity": null, "raman_active": true, "kinetic_energy": "O 90%"}, {"frequency_cm-1": 329, "symmetry": "Au (∥ b)", "relative_intensity": 0, "raman_active": false, "kinetic_energy": "O 90%"}, {"frequency_cm-1": 343, "symmetry": "Bu (⊥ b)", "relative_intensity": 0, "raman_active": false, "kinetic_energy": "O 92%"}, {"frequency_cm-1": 343, "symmetry": "Ag", "relative_intensity": null, "raman_active": true, "kinetic_energy": "O 82%, V 18%"}, {"frequency_cm-1": 358, "symmetry": "Bg", "relative_intensity": null, "raman_active": true, "kinetic_energy": "O 85%"}, {"frequency_cm-1": 361, "symmetry": "Ag", "relative_intensity": null, "raman_active": true, "kinetic_energy": "O 92%"}, {"frequency_cm-1": 364, "symmetry": "Au (∥ b)", "relative_intensity": 1, "raman_active": false, "kinetic_energy": "O 86%"}, {"frequency_cm-1": 487, "symmetry": "Bu (⊥ b)", "relative_intensity": 2, "raman_active": false, "kinetic_energy": "O 65%, V 34%"}, {"frequency_cm-1": 509, "symmetry": "Ag", "relative_intensity": null, "raman_active": true, "kinetic_energy": "O 68%, V 32%"}, {"frequency_cm-1": 550, "symmetry": "Au (∥ b)", "relative_intensity": 0, "raman_active": false, "kinetic_energy": "V 72%, O 28%"}, {"frequency_cm-1": 562, "symmetry": "Bg", "relative_intensity": null, "raman_active": true, "kinetic_energy": "V 71%, O 29%"}, {"frequency_cm-1": 670, "symmetry": "Ag", "relative_intensity": null, "raman_active": true, "kinetic_energy": "O 79%, V 21%", "motion": "stretches V–O"}, {"frequency_cm-1": 670, "symmetry": "Bu (⊥ b)", "relative_intensity": 100, "raman_active": false, "kinetic_energy": "O 80%, V 20%", "motion": "stretches V–O"}, {"frequency_cm-1": 790, "symmetry": "Au (∥ b)", "relative_intensity": 31, "raman_active": false, "kinetic_energy": "O 72%, V 28%", "motion": "stretches V–O"}, {"frequency_cm-1": 805, "symmetry": "Bg", "relative_intensity": null, "raman_active": true, "kinetic_energy": "O 71%, V 29%", "motion": "stretches V–O"}, {"frequency_cm-1": 869, "symmetry": "Bu (⊥ b)", "relative_intensity": 54, "raman_active": false, "kinetic_energy": "O 68%, V 32%", "motion": "stretches V–O"}, {"frequency_cm-1": 883, "symmetry": "Ag", "relative_intensity": null, "raman_active": true, "kinetic_energy": "O 67%, V 33%", "motion": "stretches V–O"}, {"frequency_cm-1": 885, "symmetry": "Bg", "relative_intensity": null, "raman_active": true, "kinetic_energy": "O 79%, V 21%", "motion": "stretches V–O"}, {"frequency_cm-1": 890, "symmetry": "Au (∥ b)", "relative_intensity": 8, "raman_active": false, "kinetic_energy": "O 85%, V 15%", "motion": "stretches V–O"}, {"frequency_cm-1": 911, "symmetry": "Bg", "relative_intensity": null, "raman_active": true, "kinetic_energy": "O 84%, V 16%", "motion": "stretches V–O"}, {"frequency_cm-1": 919, "symmetry": "Au (∥ b)", "relative_intensity": 18, "raman_active": false, "kinetic_energy": "O 80%, V 20%", "motion": "stretches V–O"}, {"frequency_cm-1": 931, "symmetry": "Ag", "relative_intensity": null, "raman_active": true, "kinetic_energy": "O 78%, V 22%", "motion": "stretches V–O"}, {"frequency_cm-1": 936, "symmetry": "Bu (⊥ b)", "relative_intensity": 4, "raman_active": false, "kinetic_energy": "O 76%, V 24%", "motion": "stretches V–O"}]}, "structure": {"cell": {"a": 10.743, "b": 10.184, "c": 5.839, "beta": 103.48}, "sites": [["Tl", "4e", 0, 0.2142, 0.25], ["Ag", "4e", 0, 0.6063, 0.25], ["V", "8f", 0.2139, 0.0822, 0.7834], ["O", "8f", 0.127, 0.4234, 0.1501], ["O", "8f", 0.1553, 0.0115, 0.0198], ["O", "8f", 0.1628, 0.2339, 0.7308]], "relaxed_in": "r²SCAN", "starting_structure": "a measured one from the Crystallography Open Database"}, "ground_state": {"method": "r²SCAN", "program": "dft", "energy_above_hull_meV_per_atom": 0, "magnetic_order": "none"}, "notes_on_the_results": {"notes": ["The Born charges, as means over directions and each element's atoms, are 1.88 for Tl, 1.31 for Ag, 3.97 for V and −1.86 for O. A line's dipole needn't follow from the mean Born charges, since their principal values run from 3.39 to 4.87 for V and from −5.18 to −0.52 for O."]}, "run_times": {"this_property": ["r²SCAN DFPT Γ-point phonons, permittivity and Born charges with their ground state (20 atoms, 48 k-points, further k-points of its own for the field's response): 66 s on 16 vCPUs (AMD EPYC)."]}}